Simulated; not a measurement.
{"material": "amorphous Ge₀.₈Si₀.₂O₂ on GaN", "family": "amorphous insulators on GaN and silicon carbide", "design": {"channel": "GaN", "host": "Ge", "guest": "Si", "share": 0.2, "nitrogen": 0}, "what": "one cell of amorphous Ge₀.₈Si₀.₂O₂", "formula": "Ge32O80Si8", "method": "Quenched from the melt with the learned potential PET-MAD, which also gave the vibrations, and relaxed with its cell in r²SCAN (our DFT code). The gap with vibrations is from one snapshot, so its difference from the gap at rest is noisy. A gap is at Γ. It passes over one filled level for every 20 anions, and up to as many empty ones that are spread over fewer than ten atoms. The optical permittivity is from r²SCAN in VASP.", "check_against_measurements": {"summary": "Barriers for holes were compared with 18 photoemission values from three groups, mostly of simple oxides on GaN. A change of insulator within one group's values was 0.63 eV off, against 1.03 eV for predicting no change, but among the metal oxides alone it was hardly better than predicting no change. Barriers for electrons failed the same check (1.6 eV off, no better than no change), and oxynitrides, the interface's own dipole and the other properties are unchecked.", "properties": {"barrier for holes": {"bar": "missed, with an error in a change of 0.63 eV, where 0.5 was allowed and predicting no change gives 1.03", "least_change_taken_as_resolved": "0.65 eV"}}, "failed": {"barrier for electrons": "an error in a change of 1.63 eV, against a bar of 0.50 and 1.60 for predicting no change"}}, "known_limit": "Against 12 measured cases on GaN and SiC, ten of this method's conduction edges were within about 0.8 eV, as often high as low. MgO's was about 3 eV too low, and that of an oxide of Al and Ti 1.5 eV too high. So a change in the barrier for electrons between insulators was no better than predicting none.", "caveats": ["By our own rule, a cell is partly crystallised if its cations' strongest Bragg peak is over half a perfect crystal's. Glassy ones have 0.15 to 0.4 of it, and some lie between.", "The hybrid's gaps of these glasses can miss those of real films by about 2 eV either way. Silica's is 9.9 eV against a measured 8.9 (Afanas'ev and Stesmans, 2000), and MgO's barriers on GaN are 2.3 eV for holes and 0.1 for electrons, against a measured 1.2 and 2.8 (Supardan and colleagues, 2019)."], "quench_ps": 14.7, "partly_crystallised": false, "density_g_cm3": 3.422, "optical_permittivity_zz": 2.506, "gap_ev": {"r2scan": 3.85, "hse06": 5.066, "dielectric_dependent_pbe0": 7.435, "dielectric_dependent_pbe0_with_vibrations": 7.083}, "cations": {"Ge": {"anions_around": 4.062, "median_bond_angstrom": 1.75}, "Si": {"anions_around": 4.0, "median_bond_angstrom": 1.622}}, "largest_force_left_ev_angstrom": 0.013, "structure_from_learned_potential": {"lattice_angstrom": [[12.36, 0.0, 0.0], [0.0, 12.36, 0.0], [0.0, 0.0, 12.36]], "sites_fractional": [["O", 0.6149, 0.4884, 0.3533], ["O", 0.2461, 0.5116, 0.2659], ["O", 0.4525, 0.8772, 0.7403], ["O", 0.4529, 0.6084, 0.5064], ["O", 0.8757, 0.815, 0.93], ["O", 0.6812, 0.5266, 0.9547], ["O", 0.2504, 0.1698, 0.063], ["Si", 0.0448, 0.0328, 0.1688], ["O", 0.9386, 0.6848, 0.1093], ["O", 0.5402, 0.8779, 0.1818], ["O", 0.8868, 0.3341, 0.2678], ["O", 0.7355, 0.3187, 0.9819], ["O", 0.1897, 0.4504, 0.6284], ["O", 0.654, 0.7973, 0.8399], ["Ge", 0.8376, 0.2846, 0.483], ["O", 0.2776, 0.0186, 0.6557], ["Ge", 0.8566, 0.9186, 0.2746], ["Ge", 0.5819, 0.8394, 0.3086], ["O", 0.1407, 0.9492, 0.1377], ["O", 0.2777, 0.2888, 0.2324], ["O", 0.0929, 0.2682, 0.9165], ["Si", 0.318, 0.2703, 0.1086], ["Si", 0.26, 0.4869, 0.9787], ["Ge", 0.0791, 0.0028, 0.8093], ["Ge", 0.3708, 0.6508, 0.9519], ["O", 0.6461, 0.8555, 0.6178], ["Ge", 0.419, 0.9278, 0.131], ["O", 0.8423, 0.4858, 0.106], ["O", 0.8988, 0.9792, 0.3957], ["Ge", 0.9994, 0.0806, 0.4104], ["Ge", 0.3766, 0.7202, 0.4601], ["Ge", 0.8713, 0.5843, 0.7586], ["O", 0.3312, 0.8258, 0.0783], ["O", 0.3226, 0.376, 0.4471], ["O", 0.3317, 0.9447, 0.2447], ["O", 0.0403, 0.3761, 0.0971], ["Ge", 0.1364, 0.1535, 0.9848], ["O", 0.9605, 0.0375, 0.8787], ["O", 0.6557, 0.9358, 0.3922], ["O", 0.847, 0.7801, 0.2862], ["Si", 0.575, 0.4398, 0.2375], ["O", 0.6527, 0.3389, 0.2029], ["Ge", 0.2534, 0.6463, 0.3063], ["O", 0.8015, 0.5808, 0.2858], ["O", 0.7978, 0.9524, 0.7792], ["Ge", 0.7365, 0.0568, 0.118], ["O", 0.501, 0.8193, 0.4315], ["O", 0.9901, 0.5285, 0.7129], ["O", 0.0104, 0.5112, 0.2852], ["Ge", 0.695, 0.3891, 0.6746], ["Ge", 0.0058, 0.4692, 0.4214], ["O", 0.6263, 0.318, 0.7742], ["Ge", 0.5699, 0.7987, 0.7268], ["Ge", 0.234, 0.8557, 0.1832], ["O", 0.8823, 0.4199, 0.4723], ["O", 0.7387, 0.2398, 0.391], ["O", 0.1709, 0.7417, 0.2373], ["O", 0.8414, 0.719, 0.7213], ["Ge", 0.6794, 0.2407, 0.8786], ["O", 0.4815, 0.0051, 0.5553], ["O", 0.0436, 0.5792, 0.5027], ["Ge", 0.7927, 0.8166, 0.8151], ["Ge", 0.3227, 0.3991, 0.3078], ["O", 0.7824, 0.1579, 0.8266], ["O", 0.0538, 0.0995, 0.2815], ["O", 0.1353, 0.4733, 0.937], ["O", 0.4432, 0.0265, 0.0345], ["Ge", 0.947, 0.4311, 0.1866], ["Ge", 0.206, 0.3541, 0.5253], ["O", 0.3324, 0.8177, 0.5566], ["O", 0.0986, 0.3619, 0.4332], ["O", 0.8774, 0.5954, 0.903], ["O", 0.3023, 0.7474, 0.8683], ["O", 0.5104, 0.6635, 0.9865], ["Si", 0.045, 0.3804, 0.9647], ["O", 0.5525, 0.6611, 0.7001], ["O", 0.033, 0.1199, 0.0734], ["Ge", 0.6889, 0.6063, 0.3682], ["O", 0.6348, 0.7123, 0.2906], ["Si", 0.6178, 0.6033, 0.0419], ["O", 0.8127, 0.159, 0.1789], ["O", 0.608, 0.1116, 0.1314], ["Si", 0.8301, 0.0439, 0.8697], ["O", 0.6861, 0.638, 0.5055], ["O", 0.5689, 0.1666, 0.9278], ["O", 0.0832, 0.7027, 0.9293], ["O", 0.3822, 0.7112, 0.3117], ["O", 0.71, 0.6896, 0.0878], ["Ge", 0.5804, 0.9164, 0.5103], ["O", 0.1161, 0.04, 0.48], ["O", 0.0681, 0.0814, 0.6929], ["Ge", 0.816, 0.6825, 0.1847], ["O", 0.4532, 0.4033, 0.2577], ["Ge", 0.9488, 0.7014, 0.9705], ["O", 0.944, 0.1894, 0.4825], ["O", 0.5938, 0.4526, 0.5997], ["O", 0.1781, 0.0527, 0.8959], ["O", 0.5766, 0.5294, 0.1423], ["O", 0.7738, 0.022, 0.9876], ["O", 0.2439, 0.6563, 0.4488], ["O", 0.2965, 0.378, 0.0386], ["Ge", 0.1714, 0.0947, 0.598], ["Ge", 0.1673, 0.7445, 0.8213], ["Ge", 0.3807, 0.9294, 0.6268], ["Ge", 0.7623, 0.2679, 0.2537], ["O", 0.2182, 0.2267, 0.5842], ["Ge", 0.8005, 0.4468, 0.9745], ["O", 0.7685, 0.4912, 0.7413], ["O", 0.9394, 0.9559, 0.1677], ["O", 0.1647, 0.6695, 0.7001], ["O", 0.3445, 0.5244, 0.8825], ["O", 0.7346, 0.9476, 0.2077], ["O", 0.2819, 0.5972, 0.0538], ["Si", 0.5148, 0.138, 0.0438], ["Ge", 0.5708, 0.5898, 0.5791], ["O", 0.9248, 0.3985, 0.915], ["O", 0.1111, 0.8685, 0.7794], ["Ge", 0.1026, 0.5627, 0.6322], ["O", 0.4435, 0.2355, 0.0926], ["O", 0.7712, 0.2907, 0.6076]]}, "structure_after_r2scan": {"lattice_angstrom": [[12.244, 0.381, -0.034], [0.381, 12.337, -0.121], [-0.034, -0.121, 12.311]], "sites_fractional": [["O", 0.6213, 0.5016, 0.3501], ["O", 0.2393, 0.5195, 0.287], ["O", 0.4541, 0.8885, 0.7592], ["O", 0.4686, 0.6186, 0.487], ["O", 0.8693, 0.8113, 0.9365], ["O", 0.6818, 0.5279, 0.9538], ["O", 0.2424, 0.1744, 0.0705], ["Si", 0.0377, 0.032, 0.1571], ["O", 0.942, 0.6651, 0.1055], ["O", 0.5415, 0.8788, 0.1731], ["O", 0.8921, 0.3181, 0.2624], ["O", 0.7312, 0.3125, 0.9864], ["O", 0.1981, 0.4433, 0.6323], ["O", 0.654, 0.7926, 0.8394], ["Ge", 0.8432, 0.2885, 0.4863], ["O", 0.2626, 0.0103, 0.6709], ["Ge", 0.8671, 0.9126, 0.2737], ["Ge", 0.5987, 0.8635, 0.3008], ["O", 0.1304, 0.9421, 0.1138], ["O", 0.2797, 0.2966, 0.2387], ["O", 0.0995, 0.2697, 0.9094], ["Si", 0.3106, 0.2743, 0.1123], ["Si", 0.2527, 0.4938, 0.9834], ["Ge", 0.0761, 0.0041, 0.8076], ["Ge", 0.3634, 0.6565, 0.9605], ["O", 0.6312, 0.8477, 0.6113], ["Ge", 0.4178, 0.9257, 0.1182], ["O", 0.8354, 0.4756, 0.111], ["O", 0.9083, 0.975, 0.3939], ["Ge", 0.0058, 0.0749, 0.4064], ["Ge", 0.3893, 0.7358, 0.4476], ["Ge", 0.872, 0.5787, 0.7569], ["O", 0.3368, 0.8187, 0.0656], ["O", 0.3311, 0.3685, 0.4524], ["O", 0.3222, 0.9489, 0.2255], ["O", 0.0427, 0.3702, 0.0931], ["Ge", 0.1335, 0.1551, 0.985], ["O", 0.956, 0.0303, 0.8814], ["O", 0.6481, 0.958, 0.4013], ["O", 0.8744, 0.7747, 0.2787], ["Si", 0.575, 0.4488, 0.239], ["O", 0.6507, 0.3402, 0.2044], ["Ge", 0.2563, 0.6578, 0.3056], ["O", 0.8119, 0.5812, 0.29], ["O", 0.7929, 0.9469, 0.7801], ["Ge", 0.733, 0.0467, 0.1232], ["O", 0.4951, 0.8407, 0.4105], ["O", 0.9884, 0.5137, 0.703], ["O", 0.0134, 0.4959, 0.284], ["Ge", 0.6956, 0.3909, 0.6784], ["Ge", 0.0111, 0.4625, 0.4213], ["O", 0.6248, 0.3253, 0.7774], ["Ge", 0.5657, 0.7974, 0.7278], ["Ge", 0.2321, 0.8545, 0.1667], ["O", 0.8859, 0.4211, 0.4709], ["O", 0.7394, 0.2512, 0.397], ["O", 0.1706, 0.7495, 0.2289], ["O", 0.8457, 0.7153, 0.7193], ["Ge", 0.672, 0.2403, 0.8804], ["O", 0.4681, 0.0154, 0.5674], ["O", 0.0534, 0.5736, 0.4986], ["Ge", 0.792, 0.8118, 0.8163], ["Ge", 0.3252, 0.4046, 0.3159], ["O", 0.7752, 0.1522, 0.8271], ["O", 0.0588, 0.0857, 0.2762], ["O", 0.127, 0.4788, 0.9386], ["O", 0.4391, 0.0248, 0.0234], ["Ge", 0.9462, 0.4192, 0.1874], ["Ge", 0.2149, 0.3446, 0.5288], ["O", 0.3695, 0.8129, 0.572], ["O", 0.1056, 0.3508, 0.4365], ["O", 0.886, 0.5928, 0.8991], ["O", 0.2986, 0.7458, 0.8639], ["O", 0.5054, 0.6663, 0.9883], ["Si", 0.0447, 0.3818, 0.9611], ["O", 0.5487, 0.6603, 0.6995], ["O", 0.0254, 0.1271, 0.0698], ["Ge", 0.6975, 0.6135, 0.3717], ["O", 0.6614, 0.7338, 0.3014], ["Si", 0.6165, 0.6067, 0.0438], ["O", 0.8032, 0.1453, 0.1919], ["O", 0.5999, 0.1008, 0.1314], ["Si", 0.8246, 0.0373, 0.8716], ["O", 0.6976, 0.6324, 0.5119], ["O", 0.5637, 0.168, 0.9272], ["O", 0.0861, 0.7086, 0.9308], ["O", 0.3886, 0.7072, 0.298], ["O", 0.7086, 0.6884, 0.0924], ["Ge", 0.5656, 0.9238, 0.5099], ["O", 0.1228, 0.0351, 0.4811], ["O", 0.0581, 0.0891, 0.6954], ["Ge", 0.8211, 0.6776, 0.1854], ["O", 0.4533, 0.4174, 0.2625], ["Ge", 0.9515, 0.6959, 0.9695], ["O", 0.9507, 0.1875, 0.4796], ["O", 0.5947, 0.4526, 0.5963], ["O", 0.1756, 0.0494, 0.8966], ["O", 0.5753, 0.5338, 0.1416], ["O", 0.7678, 0.0179, 0.9895], ["O", 0.249, 0.6955, 0.4445], ["O", 0.2876, 0.3834, 0.0447], ["Ge", 0.165, 0.0949, 0.6028], ["Ge", 0.1629, 0.7446, 0.8179], ["Ge", 0.381, 0.9341, 0.643], ["Ge", 0.7618, 0.2667, 0.2582], ["O", 0.2255, 0.2175, 0.5882], ["Ge", 0.7951, 0.4366, 0.9791], ["O", 0.7644, 0.4955, 0.7418], ["O", 0.928, 0.9641, 0.1592], ["O", 0.1549, 0.6647, 0.6995], ["O", 0.3397, 0.527, 0.891], ["O", 0.7327, 0.9366, 0.2166], ["O", 0.2726, 0.6044, 0.0604], ["Si", 0.5092, 0.1335, 0.0401], ["Ge", 0.5757, 0.5919, 0.5759], ["O", 0.9198, 0.3929, 0.9135], ["O", 0.1046, 0.8685, 0.772], ["Ge", 0.1026, 0.5549, 0.6327], ["O", 0.4369, 0.2338, 0.0926], ["O", 0.7836, 0.2931, 0.6147]]}, "run_times": ["r²SCAN and HSE06 on the channel's crystal in our DFT code (4 atoms): 11 s on 16 vCPUs (Intel Xeon).", "melt, quench and vibrations of the glass with PET-MAD, 6 runs (120 atoms): 2,340 to 3,196 s each on 4 vCPUs (AMD EPYC).", "r²SCAN relaxation of the glass in our DFT code, 6 runs (120 atoms): 107 to 389 s each on 16 vCPUs (AMD EPYC, Intel Xeon).", "levels of the glass in our DFT code, once with HSE06 and twice with dielectric-dependent PBE0, 6 runs (120 atoms): 426 to 855 s each on 16 vCPUs (AMD EPYC, Intel Xeon).", "melt and quench of the insulator on the channel with PET-MAD, 10 runs (297 atoms): 1,102 to 2,751 s each on 16 vCPUs (AMD EPYC).", "r²SCAN relaxation of the stack in our DFT code, 10 runs (387 atoms): 268 to 694 s each on 16 vCPUs (AMD EPYC, Intel Xeon)."]}